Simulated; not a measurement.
{"formula": "TbPdAs", "space_group": "Pnma", "property": "electric field gradients and quadrupole couplings", "method": {"name": "r²SCAN", "program": "our DFT code", "known_error": "In our tests on 74 crystals, 83 quadrupole couplings of various elements lay typically 10% from the measured ones, and within 25% four times in five, though small ones can be far off."}, "notes": ["The gradients are for atoms at rest. Vzz is the tensor's principal value of largest size. A coupling is the size of eQVzz/h, for the isotope's tabulated quadrupole moment Q (Stone, IAEA, INDC(NDS)-0833, 2021).", "In our tests on five metals of lanthanides with 4f in the core, each relaxed in both codes, our DFT code's and VASP's gradients at atoms other than the lanthanide and Pt differed by up to a quarter, and small ones and their asymmetries by more.", "Any hyperfine field from the 4f moments of Tb is left out.", "The remaining notes are on the crystal's structure and ground state.", "Tb is calculated as trivalent, with its 4f electrons held in the core, so their moment and levels are left out. Its PAW file is pslibrary's, regenerated with an added f projector that was set by agreement with VASP."], "caution": "Some of these results are doubtful; see the notes after them.", "values": {"sites": {"Tb": {"Vzz_1e21_V_per_m2": null}, "Pd": {"Vzz_1e21_V_per_m2": null}, "As": {"Vzz_1e21_V_per_m2": 11.6, "asymmetry": 0.36, "Vzz_axis": "at 18° to its shortest bond (to Pd)", "isotope": "75As", "quadrupole_coupling_size_MHz": 87.0, "highest_NQR_line_MHz": 44.4}}}, "structure": {"cell": {"a": 7.083, "b": 4.133, "c": 7.91}, "sites": [["Tb", "4c", 0.0297, 0.25, 0.1936], ["Pd", "4c", 0.144, 0.25, 0.5631], ["As", "4c", 0.2488, 0.25, 0.8811]], "relaxed_in": "r²SCAN", "starting_structure": "a calculated one from the Materials Project"}, "ground_state": {"method": "r²SCAN", "program": "our DFT code", "energy_above_hull_meV_per_atom": 0, "magnetic_order_without_4f_moments": "none"}, "notes_on_the_results": {"notes": ["In 10²¹ V/m², Vzz comes out as +4.09 (asymmetry 0.66) at Tb. That isn't given as a value, since the 4f electrons are frozen as a round shell, which leaves out their own gradient.", "In 10²¹ V/m², Vzz comes out as +1.34 (asymmetry 0.87) at Pd. That isn't given as a value, since it's what is left of large parts that cancel, on which our codes have disagreed.", "By Löwdin's projections, As's p orbital along the axis of Vzz holds 1.23 electrons, and the two across it 1.34 each on average. These counts move charge from anions to cations, so they compare only between sites with like neighbours, and to about 0.03 electron. In our tests an imbalance of under 0.2 electron followed the gradient poorly.", "Where the asymmetry is near 1, Vzz's sign and axis say little.", "The remaining notes are on the crystal's structure and ground state.", "The ground state's bands, in r²SCAN, touch or overlap only slightly, and that functional can close a real gap."]}, "run_times": {"this_property": ["Our DFT code, r²SCAN single point with electric field gradients, 2 runs (12 atoms): 11 s (400 k-points) and 19 s (792 k-points) on 16 vCPUs (AMD EPYC).", "Our DFT code, r²SCAN single point (12 atoms, 400 k-points): 16 s on 16 vCPUs (AMD EPYC).", "Together these used 12 vCPU-minutes."]}}